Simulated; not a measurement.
{"formula": "Sc4NiCu2Ga", "space_group": "R-3m", "property": "orbital make-up of the electronic states", "method": {"name": "r²SCAN, with Löwdin's projections of the states", "program": "our DFT code", "known_error": "In our tests on 61 crystals, our DFT code and VASP agreed within 0.05 eV on a centre and 1 point on a share nine times in ten, but another choice of orbitals often changes a share by 10 to 60% of itself, and typically moves a centre by 0.1 eV, or by 0.3 for an early metal's d and 0.7 for a metal's p."}, "notes": ["Our DFT code projects the states on free atoms' orbitals, made orthogonal by Löwdin's method, and our own script averages over energy, so counts and shares are approximate.", "A shell's centre is the mean energy of the middle 80% of its filled states, over all its element's atoms, and its marks are the means around their 10% and 90% points. Its count includes its share of the bonds, so a formally empty shell has one too.", "Energies are from the Fermi level, and states are counted down to −12 eV, or −17 for Sc 3d, Ga 4s and Ga 4p. A shell may have gaps between its marks, so its centre is a mean and needn't be a level. Weight in a distant band can pull a mark far out, and the centre too.", "Densities of states are of both spins, and are converged to about 5%, except beside narrow peaks and in dips. Those at the Fermi level are averaged over about 0.1 eV, so beside a steep edge they take in its tail.", "The rest of the states lies in shells that aren't named, such as most elements' outer s, or in no orbital, as between the atoms. Most metals' empty p shells aren't projected on, so their neighbours' counts and shares take in part of that weight.", "The d shell of Sc is wide enough to take in part of the neighbours' states, so its weight in the filled states and at the Fermi level can be too high."], "values": {"filled_shells": {"Sc 3d": {"electrons_per_atom": 1.9, "centre_eV": -1.99, "lower_mark_eV": -4.2, "upper_mark_eV": -0.3}, "Ni 3d": {"electrons_per_atom": 8.9, "centre_eV": -2.08, "lower_mark_eV": -2.7, "upper_mark_eV": -1.4}, "Cu 3d": {"electrons_per_atom": 9.7, "centre_eV": -3.37, "lower_mark_eV": -3.7, "upper_mark_eV": -2.7}, "Ga 4s": {"electrons_per_atom": 1.3, "centre_eV": -6.63, "lower_mark_eV": -7.9, "upper_mark_eV": -3.1}, "Ga 4p": {"electrons_per_atom": 2.9, "centre_eV": -2.31, "lower_mark_eV": -4.7, "upper_mark_eV": -0.7}}, "states_at_the_fermi_level_per_eV_per_atom": 0.71, "mean_states_per_eV_per_atom_in_ranges_from_the_fermi_level": {"−1.5 to 0 eV": 0.61, "−0.3 to 0 eV": 0.62, "0 to 0.3 eV": 0.69, "0 to 1.5 eV": 0.84}, "shares_at_the_fermi_level_percent": {"Sc 3d": 58, "Ga 4p": 8, "Ni 3d": 6, "Cu 3d": 5, "the rest": 23}, "states_at_the_fermi_level_per_eV_per_atom_of_its_element": {"Sc 3d": 0.82, "Ni 3d": 0.36, "Cu 3d": 0.13, "Ga 4s": 0.018, "Ga 4p": 0.43}}, "structure": {"cell": {"a": 4.588, "c": 22.429}, "sites": [["Sc", "6c", 0, 0, 0.1199], ["Sc", "6c", 0, 0, 0.3708], ["Ni", "3a", 0, 0, 0], ["Cu", "6c", 0, 0, 0.2468], ["Ga", "3b", 0, 0, 0.5]], "relaxed_in": "r²SCAN", "starting_structure": "a calculated one from the Alexandria database"}, "ground_state": {"method": "r²SCAN", "program": "our DFT code", "energy_above_hull_meV_per_atom": 5, "magnetic_order": "none"}, "notes_on_the_results": {"notes": ["Within 1.5 eV of the Fermi level the density of states, per eV and atom and averaged over about 0.1 eV, is highest (1.32) at the upper end of that range. Within 1.5 eV of the Fermi level it is lowest (0.29) at +1.05 eV."]}, "run_times": {"this_property": ["Our DFT code, r²SCAN single point with density of states (8 atoms, 9×9×9 k-mesh, 17×17×17 k-mesh for the density of states): 25 s on 16 vCPUs (AMD EPYC)."]}}